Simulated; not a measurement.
{"formula": "CuV2O6", "space_group": "C2/c", "property": "lattice thermal conductivity", "of": {"temperature_K": 600}, "method": {"name": "the phonons' Boltzmann equation with three-phonon, four-phonon and isotope scattering but none by spins, and wave-like tunnelling between branches, on forces from r²SCAN", "program": "The DFT code, phono3py 4.13 and FourPhonon 1.3, with our own scripts for the force constants", "known_error": "In our tests near 300 K, some in PBEsol, crystals that were too anharmonic for this method or had imaginary modes came out at 0.3 to 4 times the measured value."}, "notes": ["The crystal is taken as perfectly ordered, and any mixing of its elements on one kind of site, as in a solid solution, would usually lower the conductivity, and greatly if their masses differ widely.", "The forces are those of the antiferromagnetic state that was calculated, at 0 K. Heat that the spins carry is left out, and so is their scattering of phonons. That scattering would lower the lattice's part, above all where the spins are disordered. In our test at 300 K, MnF₂, MnO and MnTe, and NiO and Fe₂O₃ with a U, came out at 0.7 to 1.4 times their measured conductivities, but Cr₂O₃ at 3.4 times.", "An element's sites are numbered in the order in which the structure lists them.", "Wavevectors q are in the reciprocal axes of the conventional cell.", "The remaining notes are on the crystal's structure and ground state.", "r²SCAN can choose the wrong magnetic order, or give one to a crystal that really has none."], "caution": "Some of these results are doubtful; see the notes after them.", "values": {"conductivity_W_per_m_K": null}, "structure": {"cell": {"a": 9.654, "b": 8.592, "c": 5.924, "beta": 107.25}, "sites": [["Cu", "4e", 0, 0.0782, 0.25], ["V", "8f", 0.1986, 0.4095, 0.2288], ["O", "8f", 0.1202, 0.0854, 0.6804], ["O", "8f", 0.1369, 0.4879, 0.9398], ["O", "8f", 0.1433, 0.2269, 0.2258]], "relaxed_in": "r²SCAN", "starting_structure": "a calculated one from the Alexandria database"}, "ground_state": {"method": "r²SCAN", "program": "dft", "energy_above_hull_meV_per_atom": 7, "magnetic_order": "antiferromagnetic"}, "notes_on_the_results": {"notes": ["The conductivity isn't settled, since at 600 K the calculated widths of its phonons are on average 9.6% of their frequencies, and we trust this perturbation theory only up to 8%. Without four-phonon scattering, whose calculated rates are unsure once they are so high, the mean width would be 5.2%. The fitted force constants give no imaginary phonon.", "The solution itself came to 1.68 W/(m K), as a mean over directions. That and the figures below may be far off, and count as no values. In our tests, crystals that were too anharmonic mostly came out at 0.4 to 0.9 times their measured conductivities, but CuI at 4 times. The force constants were fitted to the forces in 78 randomly displaced supercells, with Born charges found by perturbation theory with PBEsol+U, on the crystal as relaxed in that, with a U of 7 eV on Cu and 2.4 eV on V.", "By direction, the solution came to 1.73 W/(m K) along a, 1.64 along b and 1.88 along c, and its principal values are 1.32, 1.64 and 2.07. The lowest lies 30° from the normal to b and c.", "The heat capacity is 2.87 MJ/(m³ K). In displacements as large as classical thermal motion's, the cubic forces are 23% of the harmonic ones. The strongest bonds set that figure, which says little of a loosely held atom. Over all the modes, most of which carry little heat, the phonons' widths are on average 9.6% of their frequencies, and would be 5.2% without four-phonon scattering. Four-phonon collisions make 38% of the scattering of those that carry the heat.", "Half of the heat is carried by phonons below 132 cm⁻¹, and nine tenths below 744, in a spectrum that reaches 1013 and whose widest gap runs from 589 to 650. Half is carried by free paths of over 1.1 nm, in modes that hold 4.6% of the heat capacity. Half is carried by phonons that are faster than 2.5 km/s, and half by those that live longer than 0.39 ps. These medians follow whichever modes still carry the heat, so more scattering can raise them.", "By frequency, in steps of 100 cm⁻¹ from zero, the shares of the heat are 45, 18, 8, 6, 1, 3, 3, 11 and 3%, with 2% above 900. By branch, counted from the lowest at each wavevector, the first 6 carry 15, 18, 8, 2, 1 and 1%, and the other 48 together 55%.", "These are the 8 modes with the largest shares of the heat on this mesh of 350 wavevectors, each with its number of equivalent wavevectors, its frequency, speed and lifetime, and their joint share: branch 2 at q = (1/5, 1/5, 0), ×4, 30 cm⁻¹, 3.0 km/s, 9.0 ps, 2.7%; branch 2 at q = (1/5, 0, 0), ×2, 25 cm⁻¹, 3.5 km/s, 10 ps, 2.3%; branch 3 at q = (0, 1/5, 0), ×2, 37 cm⁻¹, 4.6 km/s, 5.2 ps, 2.3%; branch 2 at q = (0, 1/5, 0), ×2, 29 cm⁻¹, 3.6 km/s, 6.8 ps, 1.8%; branch 2 at q = (1/5, 0, −1/7), ×2, 33 cm⁻¹, 3.7 km/s, 5.6 ps, 1.6%; branch 2 at q = (0, 1/5, 1/7), ×4, 36 cm⁻¹, 3.1 km/s, 4.0 ps, 1.4%; branch 1 at q = (0, 1/5, 0), ×2, 18 cm⁻¹, 2.3 km/s, 12 ps, 1.4%; branch 2 at q = (0, 0, 1/7), ×2, 23 cm⁻¹, 2.7 km/s, 8.4 ps, 1.4%. The modes nearest Γ also stand for the longer waves that the mesh misses, so their shares, and those of the lowest frequencies, depend on the mesh. The four-phonon rates are sampled at random, so the lifetime and share of a mode that is scattered mostly that way can be far off.", "It would be 45% higher without four-phonon scattering, the same with one isotope of each element, and the same by relaxation times, which treat every collision as resisting the flow. Tunnelling between modes gives 46% of it, or 0.77 W/(m K), which is left out of the shares of the heat above. Our own correction for the longest sound waves, which phono3py's mesh samples poorly, gives 5% of the conductivity. In grains of 100 nm, whose walls scatter every phonon, it is 1.62 W/(m K), or 96% as much. That includes 0.77 W/(m K) of tunnelling, which was calculated again with the walls' scattering added to the modes' widths. Of the heat in those grains, tunnelling aside, half is carried below 149 cm⁻¹ and nine tenths below 748, and the lowest three branches carry 38%. With tunnelling, the conductivity within such a grain is 1.67 W/(m K) along a, 1.57 along b and 1.84 along c. Tunnelling isn't calculated again for the mean values without four-phonon scattering and with one isotope of each element, but is held at 0.77 W/(m K).", "By the fitted force constants, the lowest optical mode at Γ is 64 cm⁻¹, with 57% of its kinetic energy on O (42% on O3), 26% on V and 17% on Cu; and the lowest mode of the waves that double the cell, at the zone-boundary point q = (1, 0, 0), is 13 cm⁻¹, with 57% of its kinetic energy on O (29% on O3 and 21% on O2) and 43% on V. Under 40 cm⁻¹ the fit can be off by tens of cm⁻¹, and can hide a weak instability. A mode can be low because its atoms are heavy, so these shares needn't show which atom is held most loosely.", "At 600 K its phonons are strongly damped. Heat then also shifts their frequencies, which is left out, and can change the value by a third or more.", "In its harmonic spectrum, by frozen waves, a mode at Γ or on the zone's boundary is too soft, beside the calculation's noise, to be sure of its frequency or that it's real.", "The remaining notes are on the crystal's structure and ground state.", "The crystal lies 7 meV per atom above another structure of this formula, one from the Materials Project in space group P-1.", "Without a U, the gap in r²SCAN of a compound with moments on an open d shell can be several times too narrow."]}, "run_times": {"this_property": ["Drawing of randomly displaced supercells: 2 s on 4 vCPUs (Intel Xeon).", "r²SCAN single point, 82 runs (spin-polarised): from 14 s (54 atoms, 12 k-points) to 76 s (90 atoms, 12 k-points) on 16 vCPUs, summing to 51 min.", "PBEsol+U single point, 4 runs (18 atoms, spin-polarised): from 15 s to 22 s (both of those: 30 k-points, light settings) on 4 vCPUs (AMD EPYC), summing to 77 s.", "PBEsol+U single point (18 atoms, 180 k-points, spin-polarised): 24 s on 16 vCPUs (AMD EPYC).", "PBEsol+U search for the lowest filling of the orbitals, 2 runs (18 atoms, 12 k-points, spin-polarised, light settings): 11 to 24 s each on 4 vCPUs (AMD EPYC).", "PBEsol+U relaxation (18 atoms, 48 k-points, spin-polarised, 7 steps): 25 s on 16 vCPUs (AMD EPYC).", "PBEsol+U single point with band energies, 2 runs (18 atoms, 180 k-points, spin-polarised): 32 s (bands at 34 k-points) and 43 s (bands at 90 k-points) on 16 vCPUs (AMD EPYC).", "PBEsol+U DFPT permittivity and Born charges with their ground state (18 atoms, 60 k-points, further k-points of its own for the field's response, spin-polarised): 55 s on 16 vCPUs (AMD EPYC).", "phono3py and FourPhonon, phonon Boltzmann transport with three-phonon scattering and randomly sampled four-phonon processes, after a fit of force constants to given forces (18 atoms, 350 three-phonon q-points): 4.7 min on 16 vCPUs (AMD EPYC).", "Together these used 16 vCPU-hours."]}}